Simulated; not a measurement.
{"formula": "Na2PdCl5", "space_group": "Cmcm", "property": "optical response and colour of a metal", "method": {"name": "r²SCAN+rVV10", "program": "dft", "known_error": "In our tests on 21 metals, its reflectance near 633 nm missed the measured one by 4 percentage points in the median, but by 19 to 28 in copper, TiN and AuAl₂, and in an earlier test by 38 in VN."}, "notes": ["The spectrum is that of independent particles, without local fields or spin–orbit coupling. The free electrons' damping isn't calculated, but taken as 0.1 eV. The transitions between bands are smeared by 0.1 eV, and their lifetimes, which would smooth peaks and dips, are left out.", "A reflectance is a flat surface's at normal incidence, and the colour is that of its mirror reflection in daylight. They and ε are means over polarisations. The film is free-standing and has that mean ε, and the sunlight is AM1.5G. The sphere is far smaller than the wavelength, and a value for a range is a mean over photon energy.", "The lowest plasmon is taken as the first energy at which ε₁ rises through zero with an ε₂ under 2, or under 5 if that zero is sharp. The strongest peak of energy loss can lie far higher."], "caution": "Some of these results are doubtful; see the notes after them.", "structure": {"cell": {"a": 5.227, "b": 12.651, "c": 12.08}, "sites": [["Na", "8f", 0, 0.163, 0.0776], ["Pd", "4c", 0, 0.816, 0.25], ["Cl", "4c", 0, 0.3104, 0.25], ["Cl", "8f", 0, 0.0547, 0.6162], ["Cl", "8f", 0, 0.3133, 0.6099]], "relaxed_in": "r²SCAN+rVV10", "starting_structure": "a calculated one from the Open Quantum Materials Database"}, "values": {"unscreened_plasma_energy_of_free_electrons_eV": 2.35, "least_unscreened_plasma_energy_over_polarisations_eV": 0.1, "polarisation_of_plasmon_and_onset": "along a", "lowest_plasmon_eV": 2.58, "interband_onset_eV": 7.82, "width_of_clear_window_above_plasmon_eV": 5.24, "reflectance_percent": {"450 nm": 17, "550 nm": 28, "633 nm": 34, "650 nm": 35}, "permittivity_at_633_nm": {"ε1": 3.6, "ε2": 0.76}, "interband_ε2": {"0.5 eV": 0.0, "0.75 eV": 0.03, "1 eV": 0.16, "1.25 eV": 0.35, "1.5 eV": 0.52, "2 eV": 0.77, "3 eV": 3.1, "5 eV": 2.1}, "colour_CIELAB": {"L*": 60, "a*": 2, "b*": 19, "C*": 20}, "sunlight_absorbed_by_an_opaque_piece_percent": 67, "daylight_through_a_10_nm_film_percent": 81, "width_of_hyperbolic_range_eV": 1.91, "absorption_of_a_small_sphere_in_water_um2_per_um3": {"400 to 700 nm": 13, "700 to 1350 nm": 20}, "mean_interband_ε2_from_800_to_2500_nm": 0.21}, "ground_state": {"method": "r²SCAN+rVV10", "program": "dft", "energy_above_hull_meV_per_atom": 40, "magnetic_order": "none"}, "notes_on_the_results": {"notes": ["The free electrons' plasma energy is 2.35 eV (4.1 along a, 0.1 along b and 0.2 along c). The plasmon is given for light polarised along a, where the crystal conducts best. With the transitions between bands, the lowest plasmon lies at 2.58 eV, where that polarisation's ε₁ rises through zero and ε₂, with the free electrons' part, is 0.54. By axis, the lowest plasmons are: 2.58 eV along a, 5.39 eV along b and 4.44 eV along c.", "Up to 8 eV, the mean ε₂ of the transitions between bands has local peaks of 3.1 at 3.0 eV, 3.5 at 4.1 eV and 2.1 at 5.0 eV. For light polarised along a, the ε₂ of the transitions between bands first reaches 1 at 7.82 eV. It stays under 1 from the plasmon up to 7.82 eV, which is a clear window of 5.24 eV.", "At 633 nm, by axis, ε is −1.6 + 0.72i along a, 5.8 + 0.64i along b and 6.4 + 0.92i along c. Depending on the polarisation, it reflects 66% along a, 17% along b and 19% along c, a contrast of 48 points by the unrounded values.", "Between 0.5 and 5 eV, a small sphere of it in water absorbs with its most prominent peak at 1.63 eV, where its cross-section for each volume is 64 μm² per μm³ and ε is −3.5 + 0.92i for the polarisation that absorbs most. The sphere's plasmon needs ε₁ near −3.5 and a small ε₂.", "From 0.3 eV, the lowest energy that is looked at, to 2.21 eV the crystal is hyperbolic: ε₁ is negative for one polarisation and positive for another, and in both larger in size than ε₂. The loss matters least at 0.97 eV, where ε is −14 + 1.9i along a, 4.7 + 0.06i along b and 5.1 + 0.24i along c. Its upper end is set by the negative ε₁, and just beyond it ε is −0.68 + 0.70i along a.", "Its free electrons move almost only along one direction. Such a metal often opens a gap by a Peierls distortion, which needs a larger cell or less symmetry than the relaxation allows.", "The remaining notes are on the crystal's structure and ground state.", "In our runs, under 1% of the halogen-rich crystals that began from a measured structure were metals without moments. So the real crystal may distort, split its valences or take moments, and have a gap, though HSE06 seldom opened one in such a metal's own structure."]}, "run_times": {"this_property": ["r²SCAN+rVV10 single point with independent-particle optics (16 atoms, 180 k-points, 90-point k-mesh for the optics, 193 bands, k·p interpolation between the k-points): 49 s on 16 vCPUs (Intel Xeon)."]}}